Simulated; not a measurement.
{"formula": "C14H15NO4", "space_group": "C2/c", "property": "spin–orbit splittings at the band edges", "method": {"name": "r²SCAN with spin–orbit coupling", "program": "dft", "known_error": "In our tests on 11 semiconductors with no atom heavier than tellurium, r²SCAN's split-off energies were typically 5% under the measured ones (in Carrier and Wei, arXiv:cond-mat/0403409), while its gaps are usually too narrow, and its spin splittings have had only one test against measurement (Sakano et al., arXiv:1205.3005)."}, "notes": ["The bands, and so the gap, were made self-consistent with spin–orbit coupling, with no atom moved.", "The crystal has an inversion, which with time reversal keeps every level twofold, so no band's spins are split.", "Coordinates of k are in the reciprocal axes of the conventional cell.", "The remaining notes are on the crystal's structure and ground state.", "In a crystal of molecules, the gap in r²SCAN+rVV10 was typically 35 to 45% narrower than by G₀W₀ in our tests."], "structure": {"cell": {"a": 28.912, "b": 3.709, "c": 11.313, "beta": 94.11}, "sites": [["C", "8f", 0.0689, 0.1186, 0.4877], ["C", "8f", 0.1159, 0.1931, 0.5444], ["C", "8f", 0.1279, 0.1105, 0.6629], ["C", "8f", 0.1488, 0.3463, 0.4749], ["C", "8f", 0.1728, 0.1758, 0.7103], ["C", "8f", 0.1933, 0.4141, 0.5229], ["C", "8f", 0.2055, 0.3269, 0.6407], ["H", "4a", 0, 0, 0], ["H", "8f", 0.0176, 0.2513, 0.6938], ["H", "8f", 0.0232, 0.4289, 0.3002], ["H", "8f", 0.1026, -0.0084, 0.7175], ["H", "8f", 0.1385, 0.4118, 0.3835], ["H", "8f", 0.1822, 0.1058, 0.802], ["H", "8f", 0.2187, 0.4651, 0.9689], ["H", "8f", 0.2405, 0.377, 0.6784], ["O", "8f", 0.0371, 0.0222, 0.5566], ["O", "8f", 0.0615, 0.1476, 0.3787], ["N", "4e", 0, 0.5901, 0.25]], "relaxed_in": "r²SCAN+rVV10", "starting_structure": "a measured one from the Crystallography Open Database"}, "values": {"r²SCAN_gap_without_the_coupling_eV": 3.63, "r²SCAN_gap_with_the_coupling_eV": 3.63, "valence_top_at": "zone-boundary point k = (1, 0, 0)", "conduction_bottom_at": "near k = (0.96, 0.49, 0)", "valence_spin_splitting_meV": 0, "valence_spin_splitting_coefficient_α_eV_Å": 0, "conduction_spin_splitting_meV": 0, "conduction_spin_splitting_coefficient_α_eV_Å": 0}, "ground_state": {"method": "r²SCAN+rVV10", "program": "dft", "energy_above_hull_meV_per_atom": 131, "magnetic_order": "none"}, "notes_on_the_results": {"notes": ["Without the coupling, neither edge is a threefold level that lies clear of the other bands, so no split-off energy is given.", "The remaining notes are on the crystal's structure and ground state.", "Its volume ends 6% smaller than in the measured structure from which it began. The calculation leaves out thermal and zero-point expansion."]}, "run_times": {"this_property": ["r²SCAN single point, 2 runs (68 atoms): 11 s (24 k-points) and 25 s (80 k-points) on 16 vCPUs (Intel Xeon).", "r²SCAN single point with band energies, 2 runs (68 atoms, 24 k-points): 20 s (bands at 18 k-points) and 37 s (bands at 63 k-points) on 16 vCPUs (Intel Xeon).", "r²SCAN+SOC single point with band energies (68 atoms, 24 k-points, with a search for the band edges over many further k-points): 86 s on 16 vCPUs (Intel Xeon).", "Together these used 48 vCPU-minutes."]}}